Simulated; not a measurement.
{"formula": "PtSeS", "space_group": "P3m1", "property": "electric field gradients and quadrupole couplings", "method": {"name": "r²SCAN+rVV10", "program": "dft", "known_error": "In our tests on 74 crystals, 83 quadrupole couplings of various elements lay typically 10% from the measured ones, and within 25% four times in five, though small ones can be far off."}, "notes": ["The gradients are for atoms at rest. Vzz is the tensor's principal value of largest size. A coupling is the size of eQVzz/h, for the isotope's tabulated quadrupole moment Q (Stone, IAEA, INDC(NDS)-0833, 2021).", "Spin–orbit coupling is left out, which can move the gradients at and beside Pt. In our tests it moved some heavy elements' by next to nothing, and Bi's in Bi₂Se₃ by over half."], "caution": "The crystal's structure or ground state is in some doubt; see the notes after the results.", "values": {"sites": {"Pt": {"Vzz_1e21_V_per_m2": null}, "Se": {"Vzz_1e21_V_per_m2": -8.72, "asymmetry": 0.0}, "S": {"Vzz_1e21_V_per_m2": -5.36, "asymmetry": 0.0, "Vzz_axis": "along c", "isotope": "33S", "quadrupole_coupling_size_MHz": 9.0, "highest_NQR_line_MHz": 4.5}}}, "structure": {"cell": {"a": 3.641, "c": 5.179}, "sites": [["Pt", "1a", 0, 0, 0], ["Se", "1b", "1/3", "2/3", 0.256], ["S", "1c", "2/3", "1/3", 0.7678]], "relaxed_in": "r²SCAN+rVV10", "starting_structure": "a calculated one from the Materials Project"}, "ground_state": {"method": "r²SCAN+rVV10", "program": "dft", "energy_above_hull_meV_per_atom": 11, "magnetic_order": "none"}, "notes_on_the_results": {"notes": ["In 10²¹ V/m², Vzz comes out as +8.94 (asymmetry 0.00) at Pt. That isn't given as a value, since it's what is left of large parts that cancel, on which our codes have disagreed.", "By Löwdin's projections, S's p orbital along the axis of Vzz holds 1.56 electrons, and the two across it 1.45 each on average. These counts move charge from anions to cations, so they compare only between sites with like neighbours, and to about 0.03 electron. In our tests an imbalance of under 0.2 electron followed the gradient poorly.", "The remaining notes are on the crystal's structure and ground state.", "In r²SCAN+rVV10, a gap as narrow as this crystal's is often half the real one, or less."]}, "run_times": {"this_property": ["r²SCAN+rVV10 single point with electric field gradients (3 atoms, 700 k-points): 6 s on 4 vCPUs (AMD EPYC).", "r²SCAN+rVV10 single point (3 atoms, 700 k-points): 9 s on 4 vCPUs (AMD EPYC).", "Together these used 60 vCPU-seconds."]}}